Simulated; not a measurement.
{"formula": "AlN", "space_group": "R3m", "property": "Seebeck coefficient against doping and temperature", "of": {"carriers": "electrons"}, "method": {"name": "Boltzmann equation at a constant relaxation time, on HSE06's bands with spin–orbit coupling, as our own script fitted them to its levels and r²SCAN's", "program": "The DFT code and BoltzTraP2 26.3.1", "known_error": "In our only tests with gaps over 1 eV in r²SCAN, on three oxides and TiCoSb, whose gaps reach 2.2 eV, it fell short of all 14 measured coefficients, typically by a third. Our checks add no k-points between the lines that a note describes, so a value can occasionally be off by several times what they show, above all where many bands cross near an edge, as in a supercell."}, "notes": ["Each mass is that of one parabolic band with as many electrons and the same conductivity or Seebeck coefficient.", "The values without an axis are for grains of all orientations side by side.", "While one sign of carrier conducts, the coefficient depends on how the relaxation time changes with energy, and not on its length. The second set of values has scattering in proportion to the density of states, which in doped crystals missed measurements by more, nearly always falling short, and sometimes had the wrong sign.", "The highest power factor is sought among the dopings of 10¹⁷ to 10²¹ per cm³ that give the coefficient the carriers' own sign, and leave the Fermi level within 0.5 eV of the gap.", "Doping only moves the Fermi level in the static crystal's bands, which is crude at 10²¹ per cm³. Phonon drag and polarons are left out, and whether the crystal can be so doped or so heated isn't calculated.", "The remaining notes are on the crystal's structure and ground state.", "The gap in r²SCAN is typically 20 to 30% too narrow, by our tests."], "caution": "The crystal's structure or ground state is in some doubt; see the notes after the results.", "structure": {"cell": {"a": 3.096, "c": 37.681}, "sites": [["Al", "3a", 0, 0, 0], ["Al", "3a", 0, 0, 0.1332], ["Al", "3a", 0, 0, 0.2664], ["Al", "3a", 0, 0, 0.5329], ["Al", "3a", 0, 0, 0.733], ["N", "3a", 0, 0, 0.0828], ["N", "3a", 0, 0, 0.216], ["N", "3a", 0, 0, 0.4828], ["N", "3a", 0, 0, 0.6829], ["N", "3a", 0, 0, 0.9496]], "relaxed_in": "r²SCAN", "starting_structure": "a calculated one from the Open Quantum Materials Database"}, "values": {"net_doping_per_cm3": [1e+18, 1e+19, 1e+20, 1e+21], "seebeck_coefficient_microvolt_per_K": {"300 K": [-489, -293, -120, -27], "600 K": [-579, -382, -193, -55], "900 K": [-631, -433, -240, -81]}, "seebeck_coefficient_with_scattering_by_density_of_states_microvolt_per_K": {"300 K": [-443, -249, -84, -24], "600 K": [-530, -333, -148, -42], "900 K": [-582, -384, -194, -58]}, "seebeck_coefficient_by_axis_microvolt_per_K": {"a": {"300 K": [-491, -295, -123, -31], "600 K": [-585, -388, -200, -61], "900 K": [-640, -442, -250, -87]}, "c": {"300 K": [-484, -288, -113, 0], "600 K": [-562, -364, -172, -12], "900 K": [-600, -402, -206, -34]}}, "conductivity_over_relaxation_time_1e18_per_ohm_m_s": {"300 K": [0.061, 0.6, 5.9, 47], "600 K": [0.058, 0.58, 5.6, 46], "900 K": [0.055, 0.55, 5.3, 46]}, "conductivity_over_relaxation_time_by_axis_1e18_per_ohm_m_s": {"a": {"300 K": [0.067, 0.67, 6.6, 61], "600 K": [0.065, 0.65, 6.5, 61], "900 K": [0.064, 0.64, 6.3, 60]}, "c": {"300 K": [0.048, 0.48, 4.5, 18], "600 K": [0.042, 0.42, 4.0, 18], "900 K": [0.036, 0.36, 3.3, 17]}}, "fermi_level_above_the_conduction_band_bottom_eV": {"300 K": [-0.08, -0.02, 0.07, 0.33], "600 K": [-0.22, -0.1, 0.04, 0.33], "900 K": [-0.38, -0.2, 0.0, 0.32]}, "conductivity_mass_in_electron_masses": {"300 K": [0.47, 0.47, 0.48, 0.6], "600 K": [0.49, 0.49, 0.5, 0.61], "900 K": [0.52, 0.52, 0.53, 0.62]}, "seebeck_mass_in_electron_masses": {"300 K": [0.97, 0.97, 0.97, 0.91], "600 K": [0.97, 0.97, 0.98, 0.92], "900 K": [0.97, 0.97, 0.97, 0.94]}, "highest_power_factor_over_relaxation_time_1e10_W_per_m_K2_s": {"300 K": 8.6, "600 K": 23, "900 K": 38}, "doping_at_that_power_factor_per_cm3": {"300 K": 9e+19, "600 K": 2e+20, "900 K": 3e+20}, "seebeck_coefficient_at_that_power_factor_microvolt_per_K": {"300 K": -130, "600 K": -141, "900 K": -150}, "gap_of_these_bands_eV": 5.1}, "ground_state": {"method": "r²SCAN", "program": "dft", "energy_above_hull_meV_per_atom": 16, "magnetic_order": "none"}, "notes_on_the_results": {"notes": ["The bands are r²SCAN's, corrected by a fit to HSE06's own levels at 58 k-points. Near the edges the fit misses a point that is left out of it by about 1 meV, on average.", "The bands have a gap of 5.10 eV, against a gap of 4.47 eV in r²SCAN with spin–orbit coupling.", "The sums count the calculated bands' states within 1.2 eV of the band edges, with BoltzTraP2's limit on the Fermi function's argument (fd._FD_XMAX) set to 60. For the second set, our script finds the mean squared velocity at each energy in bins of 0.005 meV, on up to eight randomly shifted k-meshes.", "BoltzTraP2 interpolated the bands from 1,567 k-points that symmetry leaves distinct, and misses further points near the edges by about 1 meV. The crystal's lattice planes lie up to 12.6 Å apart, so each k-point near a band edge was put on a line of 16 across the zone, at right angles to those planes. As a check, the sums were repeated with lines of half as many, and with a Fourier series that is smoother from one line to the next, each time with other random shifts. That changes the given tables of Seebeck coefficients and conductivities by 2% or less, with a coefficient's size taken as at least 86 μV/K and at most 500.", "The remaining notes are on the crystal's structure and ground state.", "The crystal lies 16 meV per atom above another structure of this formula, a measured one (COD 9008860) in space group P6_3mc."]}, "run_times": {"this_property": ["r²SCAN+SOC single point with band energies, 3 runs (10 atoms, 121 k-points): from 5 s (bands at 40 k-points) to 17 s (bands at 68 k-points) on 16 vCPUs, summing to 37 s.", "r²SCAN+SOC single point with band energies (10 atoms, 121 k-points, bands at 10 k-points): 9 s on 4 vCPUs (AMD EPYC).", "Gaussian-process model of a hybrid's correction to the bands, 3 runs: 2 to 3 s each on 4 vCPUs (AMD EPYC), summing to 8 s.", "HSE06+SOC single point with band energies, 2 runs (10 atoms, 64 k-points, light settings): 43 s (bands at 28 k-points) and 1.8 min (bands at 20 k-points) on 16 vCPUs.", "r²SCAN+SOC single point with band energies, 6 runs (10 atoms, 121 k-points): from 13 s to 33 s (both of those: bands at 231 k-points) on 16 vCPUs (Intel Xeon), summing to 2.1 min.", "BoltzTraP2, band interpolation and Boltzmann transport, 3 runs (10 atoms, 28 bands): from 47 s (795 irreducible k-points) to 1.9 min (1,567 irreducible k-points) on 4 vCPUs (AMD EPYC), summing to 4.2 min.", "Together these used 1.7 vCPU-hours."]}}